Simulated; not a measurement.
{"formula": "PS2", "space_group": "P2_1", "property": "band gap under pressure", "method": {"name": "r²SCAN+rVV10, from cells of slightly less and more volume with the shape and atoms relaxed, at 0 K", "program": "dft", "known_error": "In our tests of r²SCAN on nine mostly stiff crystals without moments, the gap's dE/d ln V was on average 1.0 eV from the measured one and its dE/dP 7 meV per GPa, though a soft crystal's error per GPa can be many times that."}, "notes": ["Its molecules, chains or layers are only weakly bound to one another, so the modulus, and any slope per GPa, is rough.", "The remaining notes are on the crystal's structure and ground state.", "The gap in r²SCAN+rVV10 is typically 20 to 30% too narrow, by our tests."], "caution": "The crystal's structure or ground state is in some doubt; see the notes after the results.", "structure": {"cell": {"a": 7.244, "b": 9.96, "c": 7.692, "beta": 105.82}, "sites": [["P", "2a", 0.0923, 0, 0.3913], ["P", "2a", 0.0988, 0.5075, 0.1472], ["P", "2a", 0.2035, 0.2933, 0.9139], ["P", "2a", 0.3877, 0.309, 0.4614], ["S", "2a", -0.0089, 0.7993, 0.352], ["S", "2a", 0.0223, 0.3011, 0.0986], ["S", "2a", 0.2625, 0.9768, 0.6641], ["S", "2a", 0.2815, 0.4998, 0.9665], ["S", "2a", 0.2848, 0.509, 0.4173], ["S", "2a", 0.2951, 0.0108, 0.2334], ["S", "2a", 0.4069, 0.7947, 0.6918], ["S", "2a", 0.4451, 0.831, 0.2643]], "relaxed_in": "r²SCAN+rVV10", "starting_structure": "a guess, made by putting other elements into another crystal's structure, and relaxing or resizing it with learned potentials"}, "values": {"gap_slope_with_pressure_meV_per_GPa": -122, "gap_slope_with_log_volume_eV": 1.79, "least_direct_gap_slope_with_log_volume_eV": 1.93, "hydrostatic_bulk_modulus_GPa": 14.7}, "ground_state": {"method": "r²SCAN+rVV10", "program": "dft", "energy_above_hull_meV_per_atom": 98, "band_gap_eV": 1.67, "magnetic_order": "none"}, "notes_on_the_results": {"notes": ["With 2% less and more volume (steps of 0.02 in ln V), and the shape and atoms relaxed, the pressure changes by +0.31 and −0.27 GPa, which is a bulk modulus of 14.7 GPa. Each 1% of volume changes a by 0.38%, b by 0.37% and c by 0.26%, and the angles too.", "The r²SCAN+rVV10 gap changes by −37 meV when squeezed and by +35 meV when stretched, so dE/d ln V is 1.79 eV and dE/dP is −121.9 meV per GPa.", "The least direct gap changes by −39 meV when squeezed and by +38 meV when stretched, so its dE/d ln V is 1.93 eV and its dE/dP is −131.4 meV per GPa.", "The remaining notes are on the crystal's structure and ground state.", "Learned potentials relaxed some other structures of this formula and put them higher, and DFT didn't calculate them, so one may still be lower."]}, "run_times": {"this_property": ["r²SCAN+rVV10 relaxation in a fixed cell, 9 runs (24 atoms, 72 k-points): from 21 s (1 step) to 2.1 min (7 steps) on 16 vCPUs (Intel Xeon), summing to 9.1 min.", "r²SCAN+rVV10 single point with band energies, 3 runs (24 atoms, 20 k-points): from 14 s to 22 s (both of those: bands at 29 k-points) on 16 vCPUs, summing to 50 s.", "Together these used 2.6 vCPU-hours."]}}